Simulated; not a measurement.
{"formula": "Mg4IrSn", "space_group": "P-1", "property": "Mössbauer parameters", "of": {"nucleus": "119Sn"}, "method": {"name": "r²SCAN", "program": "dft", "known_error": "In our tests its isomer shifts missed 27 measured ones by 0.12 mm/s on average, and its splittings were typically a quarter off, and too large for tin(II)."}, "notes": ["The parameters are for atoms at rest. Velocities are for the γ ray of 23.87 keV. The splitting has the sign of eQVzz, for the excited level's tabulated quadrupole moment Q of −132 mb (Stone, IAEA, INDC(NDS)-0833, 2021).", "The isomer shift is against CaSnO₃ or SnO₂, from the density at the nucleus by a straight line that is fitted to the measured shifts of 27 sites. How well it ranks similar crystals hasn't been tested.", "Spin–orbit coupling is left out, which can move the gradients at and beside Ir and Sn. In our tests it moved some heavy elements' by next to nothing, and Bi's in Bi₂Se₃ by over half."], "values": {"sites": {"Sn": {"isomer_shift_mm_per_s": 2.07, "quadrupole_splitting_mm_per_s": -0.8, "Vzz_1e21_V_per_m2": 9.18, "asymmetry": 0.54, "Vzz_axis": "at 68° to its shortest bond (to Mg)"}}}, "structure": {"cell": {"a": 5.48, "b": 7.343, "c": 7.682, "alpha": 115.79, "beta": 102.98, "gamma": 96.32}, "sites": [["Mg", "2i", 0.0259, 0.2771, 0.4663], ["Mg", "2i", 0.1365, 0.2045, 0.8364], ["Mg", "2i", 0.3729, 0.63, 0.2691], ["Mg", "2i", 0.4321, 0.0808, 0.2245], ["Ir", "2i", 0.2734, 0.0037, 0.4972], ["Sn", "2i", 0.2211, 0.6551, 0.8762]], "relaxed_in": "r²SCAN", "starting_structure": "a guess, made by putting other elements into a known structure and scaling its cell"}, "ground_state": {"method": "r²SCAN", "program": "dft", "energy_above_hull_meV_per_atom": 92, "magnetic_order": "none"}, "notes_on_the_results": {"notes": ["By Löwdin's projections, Sn's valence shell holds 1.79 s and 4.25 p electrons, of which the p orbital along the axis of Vzz holds 1.39 electrons, and the two across it 1.43 each on average. These counts move charge from anions to cations, so they compare only between sites with like neighbours, and to about 0.03 electron. In our tests an imbalance of under 0.2 electron followed the gradient poorly. In a few test crystals an s electron was worth about +3.6 mm/s of shift, and a p electron −0.4.", "The remaining notes are on the crystal's structure and ground state.", "The crystal's relaxation began in space group C2/c with 12 atoms in the primitive cell, and didn't keep that symmetry."]}, "run_times": {"this_property": ["r²SCAN single point with electric field gradients, 2 runs (24 atoms): 43 s (180 k-points) and 79 s (384 k-points) on 16 vCPUs (AMD EPYC).", "r²SCAN single point (24 atoms, 180 k-points): 62 s on 16 vCPUs (AMD EPYC).", "Together these used 49 vCPU-minutes."]}}